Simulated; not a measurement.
{"formula": "LiB15", "space_group": "Imma", "property": "optical response and colour of a metal", "method": {"name": "r²SCAN", "program": "dft", "known_error": "In our tests on 21 metals, its reflectance near 633 nm missed the measured one by 4 percentage points in the median, but by 19 to 28 in copper, TiN and AuAl₂, and in an earlier test by 38 in VN."}, "notes": ["The spectrum is that of independent particles, without local fields or spin–orbit coupling. The free electrons' damping isn't calculated, but taken as 0.1 eV. The transitions between bands are smeared by 0.1 eV, and their lifetimes, which would smooth peaks and dips, are left out.", "A reflectance is a flat surface's at normal incidence, and the colour is that of its mirror reflection in daylight. They and ε are means over polarisations. The film is free-standing and has that mean ε, and the sunlight is AM1.5G. The sphere is far smaller than the wavelength, and a value for a range is a mean over photon energy."], "caution": "Some of these results are doubtful; see the notes after them.", "values": {"unscreened_plasma_energy_of_free_electrons_eV": null, "polarisation_of_plasmon_and_onset": "none, as they are those of the mean ε", "lowest_plasmon_eV": null, "interband_onset_eV": 1.72, "reflectance_percent": {"450 nm": 30, "550 nm": 29, "633 nm": 30, "650 nm": 30}, "permittivity_at_633_nm": {"ε1": 11, "ε2": 2.2}, "interband_ε2": {"0.5 eV": 0.03, "0.75 eV": 0.09, "1 eV": 0.07, "1.25 eV": 0.33, "1.5 eV": 0.77, "2 eV": 2.4, "3 eV": 5.1, "5 eV": 6.9}, "colour_CIELAB": {"L*": 61, "a*": 2, "b*": -2, "C*": 3}, "sunlight_absorbed_by_an_opaque_piece_percent": 72, "daylight_through_a_10_nm_film_percent": 63, "width_of_hyperbolic_range_eV": 0.0, "absorption_of_a_small_sphere_in_water_um2_per_um3": {"400 to 700 nm": 3.6, "700 to 1350 nm": 0.43}, "mean_interband_ε2_from_800_to_2500_nm": 0.25}, "structure": {"cell": {"a": 5.841, "b": 10.181, "c": 8.35}, "sites": [["Li", "4e", 0, 0.25, 0.1773], ["B", "4e", 0, 0.25, 0.7566], ["B", "8h", 0, 0.1033, 0.6519], ["B", "8h", 0, 0.1479, 0.9024], ["B", "8h", 0, 0.1649, 0.4501], ["B", "16j", 0.1598, 0.0473, 0.3334], ["B", "16j", 0.2469, 0.0824, 0.5343]], "relaxed_in": "r²SCAN", "starting_structure": "a guess, made by putting other elements into another crystal's structure, and relaxing or resizing it with learned potentials"}, "ground_state": {"method": "r²SCAN", "program": "dft", "energy_above_hull_meV_per_atom": 0, "magnetic_order": "none"}, "notes_on_the_results": {"notes": ["In this method it is a semimetal, whose few free carriers depend on how the Fermi level is smeared. Their plasma energy comes out about 0.9 eV (0.9 along a, 0.9 along b and 0.8 along c), which is too rough to count as a value, and the plasmon gets none either.", "Up to 8 eV, the mean ε₂ of the transitions between bands has a local peak of 11 at 6.6 eV. It first reaches 1 at 1.72 eV.", "At 633 nm, depending on the polarisation, it reflects 30% along a, 29% along b and 31% along c, a contrast of 2 points.", "The absorption of a small sphere of it in water has no strong, clear peak between 0.5 and 5 eV, but rises to 21 μm² per μm³ by 5 eV. The sphere's plasmon needs ε₁ near −3.5 and a small ε₂.", "From 7.60 eV to 8 eV, the highest that is looked at, ε₁ is negative for one polarisation and positive for another. But to count as hyperbolic it has to be larger in size than ε₂ in both, and no such range is 0.05 eV wide. Within that stretch it comes nearest at 7.99 eV, where ε is 0.80 + 7.1i along a, −0.35 + 9.3i along b and −0.43 + 8.2i along c.", "The remaining notes are on the crystal's structure and ground state.", "The ground state's bands, in r²SCAN, touch or overlap only slightly, and that functional can close a real gap."]}, "run_times": {"this_property": ["r²SCAN single point with independent-particle optics (32 atoms, 288 k-points, 144-point k-mesh for the optics, 140 bands, k·p interpolation between the k-points): 30 s on 16 vCPUs (Intel Xeon)."]}}